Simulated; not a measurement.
{"material": "amorphous B₀.₉Ti₀.₁O₁.₅₅ on monolayer MoS₂", "family": "amorphous insulators on monolayer channels", "design": {"channel": "MoS2", "host": "B", "guest": "Ti", "share": 0.1, "nitrogen": 0}, "what": "one periodic stack of amorphous B₀.₉Ti₀.₁O₁.₅₅ and monolayer MoS₂, with two interfaces", "formula": "Mo12Ti5B50H8O89S24", "method": "A stack is periodic, with one perfect trigonal prismatic sheet of 12 formula units between the two faces of a film of the insulator. The film was melted and quenched alone by the learned potential PET-MAD, with every mass set to 25 u, and four hydrogens on each face, which extra anions balance (two H₂O in an oxide). Restraints kept it within 21 Å, the anions apart, and each hydrogen on an anion near its face. That potential, with D3's dispersion, laid the sheet on the film and set the stack's height. Then r²SCAN+rVV10 relaxed its atoms for up to about eight steps at Γ, and r²SCAN at one other k-point lined up the sheet and the film's middle by the potentials at their atoms. The insulator's edges are medians over 6 cells of the glass alone, which PET-MAD quenched and r²SCAN relaxed. They are from PBE0 with 1/ε∞ of exact exchange, in one snapshot of PET-MAD's zero-point and 300 K vibrations. The sheet is cut from the 2H crystal, as r²SCAN+rVV10 relaxes that. Its edges are the free sheet's in HSE06, each moved as spin–orbit coupling moves r²SCAN's. The code is our DFT code, but for the crystal, the spin–orbit shifts and the glass's ε∞, which are VASP's.", "check_against_measurements": {"summary": "This method failed its check, against 20 barriers for holes by photoemission on MoS₂ and WS₂ of one or more layers. A change of insulator was 1.31 eV off (root mean square), where 0.5 was allowed and predicting no change gives 1.28. The values were 1.0 eV off, and the worst, one each of TiO₂ and ZnO, 2.5 eV. Three changes of channel on silica were 0.95 eV off, against 0.57. Six conduction edges by internal photoemission were from 0.4 eV too low to 1.4 eV too high. These figures are from before hydrogen was tethered to the anions in the melt. The channel's gap, which the barrier for electrons subtracts, is unchecked, as are the density, the permittivity and the bonds.", "properties": {}}, "caveats": ["The barriers rest on the dipoles of the film's faces, which the potential and the assumed amount of hydrogen set, and the standard errors leave that out. The potential feels no long-range field, and nothing keeps a film unpolarised. So a stack's barriers are for the film's middle, between faces whose own can differ by 2 eV. An insulator that is grown on a sheet may meet it quite differently, and its screening of the sheet's gap isn't included.", "A stack has a gap if r²SCAN gives it over 0.3 eV at its one k-point. The others are averaged in, and the mean is unsound if they are the majority.", "By our own rule, a cell is partly crystallised if its cations' strongest Bragg peak is over half a perfect crystal's. Glassy ones have 0.15 to 0.4 of it, and some lie between.", "The hybrid's gaps of these glasses can miss those of real films by about 2 eV either way. Silica's is 9.9 eV against a measured 8.9 (Afanas'ev and Stesmans, 2000).", "The quick quench leaves defects in some films, such as molecules of water, or silicon with under four anions."], "this_stack": {"electron_barrier_ev": 2.563, "hole_barrier_ev": 4.019, "r2scan_gap_at_one_k_point_ev": 2.137}, "mean_of_all_stacks": {"electron_barrier_ev": 2.406, "hole_barrier_ev": 4.178, "percent_with_a_gap": 93.75}, "partly_crystallised": false, "strongest_bragg_peak_of_the_cations": 0.218, "closest_pair_across_without_hydrogen": {"atoms": "S–B", "angstrom": 3.07}, "hydrogens_on_no_anion": 0, "oxygens_with_two_or_more_hydrogens": 0, "quench_ps": 14.4, "structure_from_learned_potential": {"lattice_angstrom": [[11.0, 0.0, 0.0], [-5.5, 9.526, 0.0], [0.0, 0.0, 26.725]], "sites_fractional": [["Mo", 0.1861, 0.6631, 0.0625], ["S", 0.8513, 0.3297, 0.0046], ["S", 0.8518, 0.3294, 0.1209], ["Mo", 0.3522, 0.9963, 0.0623], ["S", 0.0184, 0.6624, 0.0045], ["S", 0.0194, 0.6641, 0.1209], ["Mo", 0.186, 0.1634, 0.0622], ["S", 0.851, 0.8293, 0.0044], ["S", 0.8527, 0.8302, 0.1203], ["Mo", 0.3519, 0.4965, 0.0627], ["S", 0.0191, 0.1635, 0.0046], ["S", 0.0197, 0.1633, 0.1205], ["Mo", 0.5186, 0.8302, 0.0626], ["S", 0.1859, 0.4963, 0.0044], ["S", 0.1855, 0.4967, 0.1209], ["Mo", 0.5177, 0.3287, 0.0629], ["S", 0.186, 0.997, 0.0039], ["S", 0.1865, 0.9976, 0.1201], ["Mo", 0.6842, 0.6631, 0.0629], ["S", 0.3524, 0.3305, 0.0044], ["S", 0.3511, 0.3293, 0.1209], ["Mo", 0.8517, 0.9969, 0.0625], ["S", 0.5181, 0.6633, 0.0046], ["S", 0.5181, 0.6638, 0.121], ["Mo", 0.685, 0.1628, 0.0627], ["S", 0.3524, 0.8296, 0.0042], ["S", 0.3523, 0.8305, 0.1207], ["Mo", 0.852, 0.4959, 0.063], ["S", 0.519, 0.1631, 0.0045], ["S", 0.5179, 0.1623, 0.1209], ["Mo", 0.0195, 0.8303, 0.0622], ["S", 0.6851, 0.4965, 0.0056], ["S", 0.6848, 0.4963, 0.1212], ["Mo", 0.0189, 0.33, 0.0626], ["S", 0.6851, 0.9971, 0.0044], ["S", 0.6853, 0.9969, 0.1206], ["B", 0.4452, 0.464, 0.7451], ["O", 0.2551, 0.1405, 0.3285], ["O", 0.6334, 0.1461, 0.4109], ["O", 0.2637, 0.7283, 0.3146], ["O", 0.7, 0.6296, 0.248], ["B", 0.9993, 0.652, 0.6214], ["B", 0.6384, 0.4517, 0.778], ["O", 0.5536, 0.574, 0.527], ["O", 0.5238, 0.1684, 0.6531], ["O", 0.6453, 0.843, 0.7129], ["B", 0.8893, 0.3911, 0.5617], ["O", 0.0132, 0.1317, 0.3801], ["B", 0.0101, 0.7972, 0.2434], ["O", 0.1988, 0.5498, 0.7062], ["O", 0.1311, 0.3134, 0.2931], ["B", 0.7854, 0.9362, 0.7119], ["O", 0.5192, 0.3137, 0.8994], ["O", 0.1117, 0.1563, 0.8772], ["Ti", 0.0577, 0.0379, 0.5361], ["O", 0.9108, 0.6401, 0.4729], ["B", 0.6951, 0.2746, 0.3885], ["O", 0.6973, 0.4767, 0.5136], ["B", 0.9683, 0.3611, 0.8702], ["B", 0.9769, 0.135, 0.8869], ["O", 0.7591, 0.2538, 0.251], ["O", 0.4481, 0.7109, 0.5419], ["O", 0.3191, 0.1393, 0.8112], ["O", 0.9602, 0.2474, 0.8939], ["O", 0.5449, 0.4018, 0.5837], ["O", 0.9608, 0.2739, 0.4317], ["O", 0.5944, 0.5081, 0.3452], ["O", 0.0245, 0.484, 0.8943], ["O", 0.884, 0.6727, 0.7196], ["O", 0.8416, 0.0339, 0.6745], ["O", 0.2671, 0.8923, 0.5714], ["B", 0.7882, 0.5911, 0.266], ["O", 0.1889, 0.8999, 0.6543], ["B", 0.8779, 0.6933, 0.4325], ["B", 0.3411, 0.6067, 0.7021], ["B", 0.4929, 0.0481, 0.6779], ["O", 0.2886, 0.3962, 0.3838], ["O", 0.2898, 0.349, 0.4691], ["O", 0.3088, 0.4648, 0.5472], ["O", 0.5832, 0.5306, 0.7601], ["B", 0.6502, 0.4262, 0.3323], ["O", 0.8035, 0.0271, 0.427], ["O", 0.6432, 0.9383, 0.5494], ["B", 0.9573, 0.2427, 0.5991], ["B", 0.3188, 0.6479, 0.2997], ["O", 0.8145, 0.9045, 0.2305], ["B", 0.598, 0.484, 0.5419], ["O", 0.2732, 0.7953, 0.4005], ["O", 0.5731, 0.9461, 0.8805], ["B", 0.8308, 0.2372, 0.7961], ["O", 0.8651, 0.004, 0.8901], ["B", 0.5348, 0.7523, 0.3518], ["O", 0.7418, 0.4674, 0.2921], ["O", 0.0715, 0.0914, 0.6981], ["O", 0.8986, 0.45, 0.5159], ["B", 0.4102, 0.2592, 0.7877], ["B", 0.8757, 0.6399, 0.7693], ["B", 0.014, 0.9866, 0.7333], ["B", 0.4364, 0.5827, 0.5385], ["O", 0.873, 0.9204, 0.7447], ["O", 0.9207, 0.3487, 0.821], ["O", 0.0856, 0.9607, 0.4815], ["O", 0.7434, 0.4438, 0.8932], ["B", 0.7829, 0.01, 0.559], ["Ti", 0.6211, 0.9773, 0.4201], ["O", 0.1931, 0.8987, 0.829], ["B", 0.8853, 0.2643, 0.2413], ["B", 0.1763, 0.7641, 0.5505], ["B", 0.2468, 0.3486, 0.5176], ["O", 0.6453, 0.9672, 0.2482], ["O", 0.6162, 0.305, 0.3569], ["B", 0.3048, 0.4414, 0.432], ["B", 0.5483, 0.0533, 0.8743], ["B", 0.2533, 0.8844, 0.6955], ["O", 0.935, 0.669, 0.2602], ["O", 0.1909, 0.758, 0.7201], ["O", 0.6245, 0.7224, 0.3781], ["O", 0.5532, 0.3136, 0.7914], ["O", 0.3337, 0.575, 0.4429], ["B", 0.5401, 0.8379, 0.5211], ["B", 0.2748, 0.8217, 0.3505], ["O", 0.5461, 0.8792, 0.3626], ["O", 0.1381, 0.008, 0.59], ["O", 0.7785, 0.3584, 0.5933], ["O", 0.245, 0.5487, 0.2639], ["B", 0.5433, 0.8554, 0.6885], ["O", 0.6101, 0.5712, 0.8911], ["O", 0.0999, 0.9509, 0.7577], ["B", 0.2448, 0.0311, 0.3557], ["O", 0.4199, 0.0266, 0.8595], ["O", 0.3572, 0.3281, 0.7603], ["B", 0.2229, 0.283, 0.8738], ["B", 0.8327, 0.5227, 0.5013], ["O", 0.0352, 0.2252, 0.6353], ["O", 0.8318, 0.3776, 0.3968], ["Ti", 0.2266, 0.6593, 0.447], ["B", 0.6226, 0.4575, 0.8958], ["B", 0.0874, 0.8608, 0.7951], ["O", 0.6551, 0.19, 0.8853], ["O", 0.7488, 0.6174, 0.4114], ["B", 0.3156, 0.0247, 0.8325], ["O", 0.5181, 0.8669, 0.4729], ["O", 0.7012, 0.4619, 0.681], ["B", 0.0903, 0.93, 0.4324], ["O", 0.7775, 0.5115, 0.7871], ["O", 0.9795, 0.8143, 0.4105], ["B", 0.2029, 0.9384, 0.6054], ["B", 0.8167, 0.5917, 0.6791], ["O", 0.5679, 0.9824, 0.6702], ["O", 0.0731, 0.918, 0.2281], ["O", 0.9733, 0.7299, 0.8022], ["B", 0.1296, 0.4183, 0.2662], ["O", 0.137, 0.226, 0.5342], ["Ti", 0.6318, 0.3412, 0.6272], ["O", 0.063, 0.5186, 0.4237], ["B", 0.1465, 0.6358, 0.6934], ["O", 0.205, 0.7194, 0.5075], ["B", 0.7797, 0.0074, 0.2365], ["O", 0.7519, 0.1336, 0.7716], ["O", 0.9955, 0.3709, 0.5786], ["O", 0.0083, 0.3915, 0.2422], ["B", 0.9841, 0.118, 0.6692], ["O", 0.0574, 0.5983, 0.654], ["O", 0.8697, 0.9604, 0.5452], ["O", 0.3806, 0.9899, 0.7109], ["O", 0.3208, 0.403, 0.8707], ["O", 0.2754, 0.9389, 0.3331], ["O", 0.2039, 0.0198, 0.405], ["O", 0.4137, 0.7398, 0.6816], ["O", 0.8876, 0.1438, 0.2308], ["O", 0.8756, 0.6469, 0.6327], ["O", 0.4409, 0.6611, 0.3181], ["O", 0.0473, 0.6865, 0.5737], ["O", 0.404, 0.5327, 0.7142], ["B", 0.9501, 0.3879, 0.4185], ["O", 0.832, 0.1355, 0.5819], ["Ti", 0.1763, 0.2448, 0.3464], ["B", 0.6556, 0.6177, 0.3779], ["B", 0.639, 0.3018, 0.8921], ["B", 0.9251, 0.1441, 0.4125], ["H", 0.7363, 0.7278, 0.2376], ["H", 0.7636, 0.3387, 0.264], ["H", 0.6337, 0.0478, 0.2539], ["H", 0.9148, 0.9436, 0.2251], ["H", 0.0096, 0.553, 0.8774], ["H", 0.6693, 0.974, 0.8884], ["H", 0.8828, 0.9276, 0.8848], ["H", 0.5119, 0.5444, 0.8866]]}, "structure_after_r2scan": {"lattice_angstrom": [[11.0, 0.0, 0.0], [-5.5, 9.526, 0.0], [0.0, 0.0, 26.725]], "sites_fractional": [["Mo", 0.1876, 0.6139, 0.0739], ["S", 0.8543, 0.2809, 0.0153], ["S", 0.8533, 0.2802, 0.1321], ["Mo", 0.3544, 0.9474, 0.0733], ["S", 0.0211, 0.6138, 0.0153], ["S", 0.0211, 0.6145, 0.1323], ["Mo", 0.188, 0.1141, 0.0735], ["S", 0.8541, 0.7807, 0.0152], ["S", 0.8548, 0.7803, 0.1321], ["Mo", 0.3542, 0.4472, 0.0741], ["S", 0.0202, 0.1139, 0.0158], ["S", 0.0219, 0.1138, 0.1322], ["Mo", 0.5207, 0.7805, 0.0739], ["S", 0.1877, 0.447, 0.0156], ["S", 0.1873, 0.4471, 0.1325], ["Mo", 0.5208, 0.2804, 0.0738], ["S", 0.1876, 0.9474, 0.0149], ["S", 0.1885, 0.9479, 0.1317], ["Mo", 0.6873, 0.6142, 0.0739], ["S", 0.3545, 0.2812, 0.0153], ["S", 0.3542, 0.2801, 0.1323], ["Mo", 0.8541, 0.9471, 0.074], ["S", 0.5204, 0.6137, 0.0157], ["S", 0.5209, 0.6142, 0.1326], ["Mo", 0.6875, 0.1139, 0.0737], ["S", 0.3542, 0.78, 0.0152], ["S", 0.3541, 0.7812, 0.1322], ["Mo", 0.8544, 0.4474, 0.0739], ["S", 0.5214, 0.1145, 0.015], ["S", 0.5206, 0.1135, 0.1321], ["Mo", 0.0213, 0.7809, 0.0736], ["S", 0.6877, 0.4477, 0.0159], ["S", 0.6874, 0.4472, 0.1324], ["Mo", 0.0207, 0.2807, 0.074], ["S", 0.6876, 0.947, 0.0154], ["S", 0.6875, 0.9474, 0.1323], ["B", 0.4318, 0.5189, 0.7624], ["O", 0.2739, 0.1616, 0.3221], ["O", 0.6122, 0.1095, 0.4144], ["O", 0.2501, 0.7386, 0.3122], ["O", 0.6975, 0.6256, 0.2775], ["B", 0.9915, 0.6923, 0.6117], ["B", 0.6424, 0.515, 0.7781], ["O", 0.513, 0.5489, 0.5111], ["O", 0.5536, 0.2201, 0.6534], ["O", 0.6613, 0.8948, 0.723], ["B", 0.8833, 0.4106, 0.5543], ["O", 0.9995, 0.1414, 0.3478], ["B", 0.9869, 0.7111, 0.2492], ["O", 0.1924, 0.6118, 0.7037], ["O", 0.1768, 0.3332, 0.2672], ["B", 0.8004, 0.9785, 0.7135], ["O", 0.5497, 0.3274, 0.9023], ["O", 0.1559, 0.21, 0.9026], ["Ti", 0.04, 0.0318, 0.5253], ["O", 0.8962, 0.6379, 0.4574], ["B", 0.6509, 0.2327, 0.3904], ["O", 0.6867, 0.4904, 0.5025], ["B", 0.9948, 0.376, 0.8621], ["B", 0.0162, 0.1601, 0.8884], ["O", 0.7508, 0.2096, 0.2705], ["O", 0.4259, 0.695, 0.5373], ["O", 0.3443, 0.1858, 0.8173], ["O", 0.9751, 0.244, 0.8666], ["O", 0.5553, 0.4338, 0.5788], ["O", 0.9376, 0.2531, 0.41], ["O", 0.5291, 0.4516, 0.3507], ["O", 0.0495, 0.4696, 0.8994], ["O", 0.8892, 0.7357, 0.7146], ["O", 0.8438, 0.0425, 0.6676], ["O", 0.2673, 0.8825, 0.5607], ["B", 0.7546, 0.5437, 0.2791], ["O", 0.2511, 0.9786, 0.6386], ["B", 0.8592, 0.6842, 0.4155], ["B", 0.3308, 0.6634, 0.7164], ["B", 0.5132, 0.1018, 0.681], ["O", 0.2472, 0.4047, 0.3689], ["O", 0.2414, 0.3394, 0.4523], ["O", 0.2712, 0.4501, 0.5325], ["O", 0.5757, 0.5847, 0.7613], ["B", 0.5873, 0.3711, 0.3384], ["O", 0.8009, 0.0063, 0.3998], ["O", 0.6302, 0.8969, 0.5645], ["B", 0.9397, 0.2416, 0.5869], ["B", 0.2934, 0.6524, 0.2932], ["O", 0.8489, 0.8886, 0.2481], ["B", 0.5851, 0.4907, 0.5316], ["O", 0.2309, 0.7901, 0.3975], ["O", 0.6241, 0.9818, 0.8495], ["B", 0.8847, 0.3179, 0.7814], ["O", 0.9186, 0.0234, 0.8941], ["B", 0.4965, 0.725, 0.3483], ["O", 0.6845, 0.411, 0.2998], ["O", 0.0816, 0.1289, 0.6897], ["O", 0.884, 0.4566, 0.5068], ["B", 0.4236, 0.315, 0.7977], ["B", 0.8854, 0.7057, 0.7649], ["B", 0.0346, 0.0434, 0.7312], ["B", 0.4024, 0.5648, 0.5269], ["O", 0.8981, 0.9864, 0.7473], ["O", 0.9559, 0.4091, 0.8166], ["O", 0.0371, 0.9504, 0.4664], ["O", 0.7741, 0.4596, 0.8948], ["B", 0.7704, 0.9943, 0.5637], ["Ti", 0.6206, 0.9503, 0.417], ["O", 0.2236, 0.9407, 0.8189], ["B", 0.877, 0.2342, 0.2522], ["B", 0.159, 0.7622, 0.541], ["B", 0.2052, 0.3375, 0.5017], ["O", 0.6733, 0.9323, 0.2734], ["O", 0.5545, 0.2517, 0.3646], ["B", 0.2631, 0.4404, 0.4179], ["B", 0.5894, 0.0829, 0.8534], ["B", 0.2742, 0.9499, 0.686], ["O", 0.8901, 0.5841, 0.2619], ["O", 0.1862, 0.8229, 0.7076], ["O", 0.5824, 0.6862, 0.3724], ["O", 0.5671, 0.3766, 0.7927], ["O", 0.2956, 0.5733, 0.4326], ["B", 0.5445, 0.8203, 0.5263], ["B", 0.2649, 0.8314, 0.3486], ["O", 0.5018, 0.8437, 0.3669], ["O", 0.1683, 0.0304, 0.5664], ["O", 0.7956, 0.4117, 0.5906], ["O", 0.21, 0.5634, 0.2561], ["B", 0.5563, 0.9064, 0.7008], ["O", 0.6427, 0.5866, 0.9045], ["O", 0.1273, 0.018, 0.7558], ["B", 0.2482, 0.0469, 0.35], ["O", 0.4637, 0.0563, 0.8351], ["O", 0.3566, 0.3861, 0.7825], ["B", 0.2633, 0.3376, 0.8999], ["B", 0.8195, 0.5284, 0.4896], ["O", 0.0252, 0.228, 0.621], ["O", 0.7851, 0.3455, 0.3929], ["Ti", 0.1746, 0.6405, 0.4379], ["B", 0.6543, 0.4722, 0.9028], ["B", 0.1128, 0.9172, 0.7894], ["O", 0.6843, 0.2108, 0.8752], ["O", 0.7338, 0.5998, 0.3933], ["B", 0.349, 0.0646, 0.8234], ["O", 0.5727, 0.869, 0.478], ["O", 0.7108, 0.5191, 0.6778], ["B", 0.0577, 0.9259, 0.4179], ["O", 0.7829, 0.5826, 0.7846], ["O", 0.957, 0.8075, 0.3938], ["B", 0.2308, 0.9651, 0.5889], ["B", 0.8232, 0.6509, 0.6747], ["O", 0.5852, 0.0317, 0.6792], ["O", 0.0701, 0.8331, 0.2385], ["O", 0.9917, 0.7916, 0.7957], ["B", 0.1265, 0.4212, 0.2556], ["O", 0.0949, 0.2143, 0.5183], ["Ti", 0.6489, 0.3917, 0.6258], ["O", 0.0215, 0.4954, 0.4107], ["B", 0.1463, 0.6966, 0.6845], ["O", 0.1756, 0.6966, 0.5015], ["B", 0.8042, 0.9839, 0.2543], ["O", 0.8189, 0.2345, 0.7482], ["O", 0.9771, 0.3698, 0.5672], ["O", 0.9861, 0.3688, 0.2464], ["B", 0.9839, 0.1341, 0.6593], ["O", 0.0635, 0.6522, 0.6432], ["O", 0.8651, 0.9524, 0.552], ["O", 0.3924, 0.0471, 0.7102], ["O", 0.3615, 0.4577, 0.8972], ["O", 0.2974, 0.9628, 0.3335], ["O", 0.1732, 0.0242, 0.3936], ["O", 0.4231, 0.7948, 0.6986], ["O", 0.8932, 0.1216, 0.2411], ["O", 0.8791, 0.7016, 0.6276], ["O", 0.4102, 0.6502, 0.3096], ["O", 0.0265, 0.7131, 0.5621], ["O", 0.36, 0.5783, 0.7438], ["B", 0.9134, 0.3621, 0.4052], ["O", 0.8121, 0.1319, 0.5721], ["Ti", 0.18, 0.2576, 0.3266], ["B", 0.6152, 0.5827, 0.3702], ["B", 0.6687, 0.3188, 0.8897], ["B", 0.9117, 0.1326, 0.3854], ["H", 0.7538, 0.7229, 0.2649], ["H", 0.7427, 0.2919, 0.2782], ["H", 0.6486, 0.005, 0.2764], ["H", 0.9456, 0.923, 0.2383], ["H", 0.0416, 0.5522, 0.8939], ["H", 0.7146, 0.0052, 0.863], ["H", 0.9491, 0.9632, 0.9087], ["H", 0.5434, 0.5606, 0.9052]]}, "definitions": "The barrier for holes is the channel's valence edge less the insulator's, and that for electrons is the insulator's conduction edge less the channel's. By our own rule, the glass's valence edge passes over one filled level for every 20 anions, which in oxides usually puts it 0.2 to 0.7 eV under the highest, and with nitrogen can put it further. Its conduction edge passes over up to as many empty levels that are spread over fewer than ten atoms.", "run_times": ["r²SCAN and HSE06 on the channel in our DFT code, 2 runs (3 to 12 atoms): 8 to 30 s each on 16 vCPUs (AMD EPYC, Intel Xeon).", "melt, quench and vibrations of the glass with PET-MAD, 6 runs (130 atoms): 2,050 to 2,421 s each on 4 vCPUs (Intel Xeon).", "r²SCAN relaxation of the glass in our DFT code, 6 runs (130 atoms): 234 to 874 s each on 16 vCPUs (AMD EPYC).", "levels of the glass in our DFT code, once with HSE06 and twice with dielectric-dependent PBE0, 6 runs (130 atoms): 256 to 439 s each on 16 vCPUs (AMD EPYC).", "melt and quench of the film with PET-MAD, 16 runs (152 atoms): 2,511 to 3,055 s each on 4 vCPUs (AMD EPYC).", "relaxation of the sheet on the film with PET-MAD and D3, 16 runs (188 atoms): 616 to 870 s each on 4 vCPUs (AMD EPYC).", "r²SCAN+rVV10 relaxation of the stack in our DFT code, 16 runs (188 atoms): 75 to 127 s each on 16 vCPUs (AMD EPYC, Intel Xeon)."]}